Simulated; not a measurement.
{"formula": "Sr3IrO6", "space_group": "R-3", "property": "orbital make-up of the electronic states", "method": {"name": "r²SCAN, with Löwdin's projections of the states", "program": "our DFT code", "known_error": "In our tests on 61 crystals, our DFT code and VASP agreed within 0.05 eV on a centre and 1 point on a share nine times in ten, but another choice of orbitals often changes a share by 10 to 60% of itself, and typically moves a centre by 0.1 eV, or by 0.3 for an early metal's d and 0.7 for a metal's p."}, "notes": ["Our DFT code projects the states on free atoms' orbitals, made orthogonal by Löwdin's method, and our own script averages over energy, so counts and shares are approximate.", "A shell's centre is the mean energy of the middle 80% of its filled states, over all its element's atoms, and its marks are the means around their 10% and 90% points. Its count includes its share of the bonds, so a formally empty shell has one too.", "What a shell has below the lowest energy that is counted, as in the 2s bands of N, O and F, is left out, so its count can be short.", "Energies are from the valence-band top, and states are counted down to −12 eV. A shell may have gaps between its marks, so its centre is a mean and needn't be a level. Weight in a distant band can pull a mark far out, and the centre too.", "The shares of the highest filled and the lowest empty state are means over any states that are degenerate with them. Those within 0.3 eV can differ, since a flatter band nearby can outweigh that state.", "The rest of the states lies in shells that aren't named, such as most elements' outer s, or in no orbital, as between the atoms. Most metals' empty p shells aren't projected on, so their neighbours' counts and shares take in part of that weight.", "The empty d shell of Sr is projected on for the shares, and not for the counts.", "The d shell of Sr is wide enough to take in part of the neighbours' states, so its weight in the filled states can be too high.", "These states are calculated without spin–orbit coupling, which would split Ir 5d.", "The remaining notes are on the crystal's structure and ground state.", "With spin–orbit coupling a gap in r²SCAN is usually too narrow, so it needn't be nearer the real one than the gap without.", "The magnetic orders were compared without spin–orbit coupling, which is strong on Ir, and can change which is lowest.", "r²SCAN can choose the wrong magnetic order, or give one to a crystal that really has none."], "caution": "The crystal's structure or ground state is in some doubt; see the notes after the results.", "values": {"filled_shells": {"Ir 5d": {"electrons_per_atom": 6.0, "centre_eV": -4.89, "lower_mark_eV": -6.0, "upper_mark_eV": -0.3}, "O 2p": {"electrons_per_atom": 5.1, "centre_eV": -2.38, "lower_mark_eV": -5.4, "upper_mark_eV": -0.8}}, "shares_within_0.3_eV_of_the_valence_band_top_percent": {"O 2p": 57, "Ir 5d": 35, "Sr 4d": 5, "the rest": 3}, "shares_within_0.3_eV_of_the_conduction_band_bottom_percent": {"Ir 5d": 50, "O 2p": 41, "Sr 4d": 6, "the rest": 3}, "shares_of_the_highest_filled_state_percent": {"O 2p": 61, "Ir 5d": 34, "Sr 4d": 2, "the rest": 3}, "shares_of_the_lowest_empty_state_percent": {"Ir 5d": 52, "O 2p": 35, "Sr 4d": 10, "the rest": 4}}, "structure": {"cell": {"a": 9.841, "c": 11.389}, "sites": [["Sr", "18f", 0.0409, 0.27, 0.2039], ["Ir", "3a", 0, 0, 0], ["Ir", "3b", 0, 0, 0.5], ["O", "18f", 0.0261, 0.1724, 0.9014], ["O", "18f", 0.0255, 0.1768, 0.4059]], "relaxed_in": "r²SCAN", "starting_structure": "a calculated one from the Alexandria database"}, "ground_state": {"method": "r²SCAN", "program": "our DFT code", "energy_above_hull_meV_per_atom": 38, "magnetic_order": "ferrimagnetic"}, "notes_on_the_results": {"notes": ["The remaining notes are on the crystal's structure and ground state.", "The crystal lies 38 meV per atom above another structure of this formula, one built by analogy with a form of Sr₃WO₆, in space group P1.", "Its opposed Ir moments are equal, as in an antiferromagnet, and it counts as ferrimagnetic only because no symmetry relates their sites.", "Without a U, the gap in r²SCAN of a compound with moments on an open d shell can be several times too narrow."]}, "run_times": {"this_property": ["Our DFT code, r²SCAN single point with density of states, 2 runs (20 atoms, 5×5×5 k-mesh, 8×8×8 k-mesh for the density of states, spin-polarised): 47 to 52 s each on 16 vCPUs (AMD EPYC).", "Of these, the runs added for the analysis of the shells (methods run: r²SCAN) used 13 vCPU-minutes.", "Of these, the runs added for the analysis of the band edges (methods run: r²SCAN) used 14 vCPU-minutes.", "A calculation may also rest on runs that weren't added for it."]}}